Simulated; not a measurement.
{"formula": "C5H9NOS", "space_group": "P2_1/c", "property": "refractive index and optical absorption", "method": {"name": "r²SCAN+rVV10 by independent particles, moved to HSE06's gap, without excitons, local fields, phonons or spin–orbit coupling", "program": "dft", "known_error": "In our tests on three crystals of molecules or rare-gas atoms the refractive index was 6 to 9% too high, partly because their relaxed cells are denser than the measured ones."}, "notes": ["Local fields, which are strong in a molecule or a molecular ion, would lower the index most along its bonds, and can halve the birefringence, though they hardly changed a carbonate's.", "The onsets rest on HSE06's gap, which is too narrow in such crystals, and leave out excitons, which lower a real edge and so take back much of that error, or reverse it. In our two tests, that gap lay 0.3 and 0.4 eV above the measured edge of absorption.", "Coordinates of k are in the reciprocal axes of the conventional cell.", "The remaining notes are on the crystal's structure and ground state.", "In a crystal of molecules, the gap in r²SCAN+rVV10 was typically 35 to 45% narrower than by G₀W₀ in our tests."], "values": {"refractive_index_at_long_wavelengths": 1.66, "electronic_permittivity": 2.77, "refractive_index_at_589_nm": 1.69, "refractive_index_at_589_nm_by_polarisation": {"nearly perpendicular to the bc plane": 1.59, "along b": 1.65, "at 7° from c": 1.82}, "birefringence_at_long_wavelengths": 0.207, "birefringence_at_589_nm": 0.233, "abbe_number": 34, "onset_of_direct_absorption_at_1_per_μm_eV": 5.11, "onset_above_band_gap_eV": 0.06, "onset_of_direct_absorption_at_10_per_μm_eV": 5.37, "direct_absorption_at_589_nm_per_μm": 0, "efficiency_of_an_ideal_solar_cell_0.5_μm_thick_by_direct_absorption_percent": 0.0}, "structure": {"cell": {"a": 5.553, "b": 16.665, "c": 8.429, "beta": 122.18}, "sites": [["C", "4e", 0.0625, 0.1577, 0.3729], ["C", "4e", 0.2206, 0.6259, 0.2887], ["C", "4e", 0.221, 0.6222, 0.5649], ["C", "4e", 0.3756, 0.576, 0.2199], ["C", "4e", 0.4075, 0.6926, 0.424], ["H", "4e", 0.0271, 0.1935, 0.4672], ["H", "4e", 0.0653, 0.5259, 0.3812], ["H", "4e", 0.207, 0.1086, 0.453], ["H", "4e", 0.1648, 0.1956, 0.3196], ["H", "4e", 0.2462, 0.5248, 0.1378], ["H", "4e", 0.3589, 0.7522, 0.3615], ["H", "4e", 0.3662, 0.1788, 0.0078], ["H", "4e", 0.4182, 0.6121, 0.1295], ["H", "4e", 0.4237, 0.0535, 0.1625], ["O", "4e", 0.3421, 0.6926, 0.5707], ["N", "4e", 0.1727, 0.5795, 0.4181], ["S", "4e", 0.1479, 0.5979, 0.7273]], "relaxed_in": "r²SCAN+rVV10", "starting_structure": "a measured one from the Crystallography Open Database"}, "ground_state": {"method": "r²SCAN+rVV10", "program": "dft", "energy_above_hull_meV_per_atom": 137, "magnetic_order": "none"}, "notes_on_the_results": {"notes": ["Every transition is moved up by 0.89 eV, which makes the least direct gap 5.08 eV, as in HSE06. The band gap in HSE06 is 5.05 eV, and without phonons nothing is absorbed between the two.", "The transition across r²SCAN+rVV10's least direct gap, at the zone-boundary point k = (0.5, 0, 0), is forbidden or nearly so: its Kane energy 2|p|²/m is under 0.01 eV. The first transition at that point whose mean Kane energy is 1 eV or more lies 0.31 eV higher.", "Some polarisation reaches 1 per μm at 5.10 eV, and at 5.30 eV all of them do, a spread of 0.20 eV. The first polarisation lies at 5° from c and the last along b, 90° apart.", "Up to 12 eV, the mean ε₂, smoothed by 0.1 eV, has peaks of 4.9 at 5.6 eV, 1.4 at 6.6 eV and 1.2 at 7.3 eV.", "The remaining notes are on the crystal's structure and ground state.", "Its volume ends 6% smaller than in the measured structure from which it began. The calculation leaves out thermal and zero-point expansion."]}, "run_times": {"this_property": ["HSE06 single point with band energies (68 atoms, 10 k-points, bands at 6 k-points): 24 s on 32 vCPUs (Intel Xeon).", "r²SCAN+rVV10 single point with independent-particle optics (68 atoms, 24 k-points, 12-point k-mesh for the optics, 254 bands, k·p interpolation between the k-points): 47 s on 16 vCPUs (Intel Xeon).", "r²SCAN+rVV10 single point with independent-particle optics (68 atoms, 24 k-points, 1 k-point for the optics, 102 empty bands): 32 s on 16 vCPUs (Intel Xeon).", "Together these used 34 vCPU-minutes."]}}